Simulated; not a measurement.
{"formula": "Ca3La3(BO3)5", "space_group": "P6_3mc", "property": "vacancy", "of": {"defect": "Ca vacancy", "charge": 0}, "method": {"name": "r²SCAN supercell, relaxed in a fixed cell", "program": "dft", "known_error": "In 25 pure metals the vacancy's energy was 0.3 eV from the measured one on average and up to 1.1 eV off, and five vacancies other than O's in compounds with a gap were 0.2 to 1.1 eV too low; no alloy or metallic compound was checked, and of magnetic compounds only two oxides, whose O vacancies were 0.3 and 0.9 eV too high."}, "notes": ["It is in a supercell of 104 atoms that repeats every 10.5 Å.", "In the compound the chemical potential of Ca is at most its element's, and wherever it is lower, the vacancy costs less by as much.", "Only the neutral defect was calculated, though in a crystal with a gap a charged one may cost less.", "The remaining notes are on the crystal's structure and ground state.", "The gap in r²SCAN is typically 20 to 30% too narrow, by our tests."], "caution": "Some of these results are doubtful; see the notes after them.", "values": {"formation_energy_with_its_atom_put_in_its_element_eV": 9.79, "the_same_with_no_atom_moved_eV": 11.02, "element_as": "fcc Ca (space group Fm-3m)", "change_of_net_moment_muB": null}, "structure": {"cell": {"a": 10.52, "c": 6.393}, "sites": [["Ca", "6c", 0.473, 0.527, 0], ["La", "6c", 0.1563, 0.8437, 0.3202], ["B", "2a", 0, 0, 0.4852], ["B", "2b", "1/3", "2/3", 0.3355], ["B", "6c", 0.1989, 0.8011, 0.7863], ["O", "6c", 0.0754, 0.9246, 0.9786], ["O", "6c", 0.2265, 0.7735, 0.9839], ["O", "6c", 0.4096, 0.5904, 0.3351], ["O", "12d", 0.0724, 0.3738, 0.685]], "relaxed_in": "r²SCAN", "starting_structure": "a measured one from the Crystallography Open Database"}, "ground_state": {"method": "r²SCAN", "program": "dft", "energy_above_hull_meV_per_atom": 0, "magnetic_order": "none"}, "notes_on_the_results": {"notes": ["Relaxing moves the nearest atoms: 8 O by 0.01 to 0.18 Å outwards.", "It has no moment. A state with 1.6 μB lies 0.12 eV lower in this cell. It was set aside, since it lies higher once each has its estimated correction for band filling. That estimate is rough for such a vacancy, so its moment is unsure. The crystal's gap in r²SCAN is 4.98 eV, and the vacancy leaves 2.0 holes in the valence band or near it. Electrons or holes crowd the band of so small a cell, and an estimate of that, 0.43 eV, has been taken off the energy. Even so, the vacancy's energy can lie 0.5 eV from a lone one's.", "Many real oxides, nitrides and halides trap a hole on one or two anions beside a cation's vacancy, and a functional without exact exchange tends to spread it. So such a vacancy's empty levels may lie much deeper in the gap, and nothing here shows that it is a shallow acceptor.", "A learned potential (PET-OMat) gave DFT its first guess, and found no other low minimum by pushing the atoms around this vacancy. Four further starting structures for DFT had a new bond between two of the vacancy's anions. Those gave no clearly lower form. Also relaxed: the same site from a starting structure with bonded anions, 0.57 eV higher (its largest move is O's 1.25 Å and its shortest new contact is O–O at 1.48 Å); the same site from a starting structure with bonded anions, 0.93 eV higher (its largest move is O's 1.29 Å and its shortest new contact is O–O at 1.48 Å)."]}, "run_times": {"this_property": ["The learned potential PET-OMat, relaxations of a supercell with a vacancy (103 atoms, 1 defect position): 1.9 min on 16 vCPUs (Intel Xeon).", "r²SCAN relaxation in a fixed cell, 9 runs (2×2×2 k-mesh): from 35 s (104 atoms, 6 steps) to 9.4 min (103 atoms, spin-polarised, 8 steps) on 16 vCPUs, summing to 25 min.", "r²SCAN single point, 14 runs: from 20 s (52 atoms, 54 k-points) to 2.6 min (103 atoms, 3×3×3 k-mesh) on 16 vCPUs, summing to 21 min.", "r²SCAN single point (52 atoms, 16 k-points): 30 s on 4 vCPUs (Intel Xeon).", "Together these used 13 vCPU-hours.", "Its runs, timed or not, include those on the perfect crystal, but not any shared ones behind its element's energy."]}}